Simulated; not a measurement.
{"formula": "CeMgInBr6", "space_group": "P-31c", "property": "relaxed structure and formation energy", "method": {"name": "r²SCAN+U (U = 1 eV on Ce)", "program": "dft", "known_error": "On oxides and halides of Ce and uranium in our tests, it missed measured formation enthalpies by 0.04 eV per atom on average."}, "notes": ["A learned potential took the relaxation's first steps, and DFT finished it. No distortion of lower symmetry was looked for, except any that an order of spins or orbitals brings, so the crystal may be unstable against one.", "The hull is built from a list of measured and predicted phases of these elements, in the same method. Most of those were relaxed by a learned potential and then loosely by DFT, which in a few left the potential's cell as it was.", "The energies of the metals with a U, and of O₂, F₂ and Cl₂, each have a shift that is fitted to measured formation enthalpies.", "Through its 6 Br, Ce shares edges with 3 Mg, and corners with 6 In. Through its 6 Br, Mg shares edges with 3 Ce, and corners with 6 In. Through its 6 Br, In shares corners with 6 Ce and 6 Mg.", "Our list of phases has no other structure of this formula, so none was compared.", "The electrons with a U may settle in several states, and this is the lowest that a search found in this cell. The moment on Ce is the spin alone, without the orbital moment, which opposes the spin and is usually larger.", "In our tests on UO₂, CeO₂ and CeF₃, the gap in r²SCAN+U was about 1 to 3 eV too narrow (against the measured gaps in Chen and Kaltsoyannis, J. Phys. Chem. C 126, 11426, 2022; Lukens et al., Chemical Science, 2023; and Itoh et al., Journal of Luminescence, 2009).", "r²SCAN+U can choose the wrong magnetic order, or give one to a crystal that really has none."], "caution": "Some of these results are doubtful; see the notes after them.", "values": {"formation_energy_eV_per_atom": -1.704, "energy_above_hull_meV_per_atom": 42, "band_gap_eV": 2.11, "gap_is_direct": false, "least_direct_gap_eV": 2.13, "density_g_per_cm3": 3.89, "volume_Å3_per_atom": 36.02, "magnetic_order": "ferromagnetic", "kind_of_order_is_decided_in_this_method": false, "net_moment_μB_per_formula_unit": 1.0, "dimensions_of_bonding": 3, "is_polar": false, "nearest_neighbours_Å": {"Mg–Br": 2.7, "Ce–Br": 2.93, "In–Br": 3.3}, "neighbours": {"Ce": "6 Br at 2.93 Å [CeBr₆ octahedron, angles 79 to 95°]", "Mg": "6 Br at 2.70 Å [MgBr₆ octahedron, angles 87 to 95°]", "In": "6 Br at 3.30 Å [InBr₆ octahedron]", "Br": "1 Mg at 2.70 Å, 1 Ce at 2.93 Å and 1 In at 3.30 Å"}, "lowest_mixture_of_other_formulas": [{"formula": "CeIn2Br5", "space_group": "Pnma", "share_of_atoms": 0.444, "formation_energy_eV_per_atom": -1.519, "structure_is_from": "Alexandria"}, {"formula": "MgBr2", "space_group": "P-3m1", "share_of_atoms": 0.333, "formation_energy_eV_per_atom": -1.716, "structure_is_from": "the Materials Project"}, {"formula": "CeBr3", "space_group": "P6_3/m", "share_of_atoms": 0.222, "formation_energy_eV_per_atom": -2.246, "structure_is_from": "the Materials Project"}], "energy_above_that_mixture_meV_per_atom": 42}, "structure": {"cell": {"a": 7.287, "c": 14.1}, "sites": [["Ce", "2c", "1/3", "2/3", 0.25], ["Mg", "2d", "2/3", "1/3", 0.25], ["In", "2b", 0, 0, 0], ["Br", "12i", 0.024, 0.3787, 0.6371]], "relaxed_in": "r²SCAN+U (U = 1 eV on Ce)", "before_relaxation": {"source": "a calculated one from the Alexandria database", "space_group": "P-31c", "cell": {"a": 7.321, "c": 14.353}, "sites": [["Ce", "2c", "1/3", "2/3", 0.25], ["Mg", "2d", "2/3", "1/3", 0.25], ["In", "2b", 0, 0, 0], ["Br", "12i", 0.0226, 0.3781, 0.6388]]}}, "notes_on_the_results": {"notes": ["The formation energy is relative to Ce's fitted energy, hcp Mg, tetragonal In and solid Br₂.", "The magnetic order is undecided, since the lowest states are too close to rank with confidence. The spins lie 7.3 Å or more apart and hardly couple, so they would be paramagnetic at all but the lowest temperatures.", "Occupations of the f shells' natural orbitals, out of 1 for each spin, with U = 1 eV on Ce: Ce, majority 1.00, 0.04, 0.03 × 2, 0.01 × 3 and minority 0.03, 0.02 × 2, 0.01 × 3, 0.00.", "The band gap is indirect, from Γ to M. Both edges of the gap belong to the majority spin. The least direct gap within one spin lies at M."]}, "run_times": {"relaxation_and_ground_state": ["The learned potential PET-MAD, first guess at the structure, which DFT may not use (18 atoms): 14 s on 4 vCPUs (Intel Xeon).", "r²SCAN+U single point, 7 runs (18 atoms): from 48 s (12 k-points, spin-polarised, light settings) to 1.9 min (32 k-points, spin-polarised) on 4 vCPUs (Intel Xeon), summing to 9.1 min.", "r²SCAN+U single point, 4 runs (36 atoms, 16 k-points, spin-polarised, light settings): 33 to 78 s each on 16 vCPUs (Intel Xeon), summing to 3.4 min.", "r²SCAN+U search for the lowest filling of the orbitals, 2 runs (18 atoms, spin-polarised, light settings): 32 s (4 k-points) and 3.8 min (2×2×2 k-mesh) on 4 vCPUs (Intel Xeon).", "r²SCAN+U relaxation, 3 runs (18 atoms, spin-polarised): from 84 s (75 k-points, 2 steps) to 1.9 min (32 k-points, 7 steps) on 16 vCPUs (Intel Xeon), summing to 5.0 min.", "r²SCAN+U single point with band energies, 2 runs (18 atoms, 75 k-points, spin-polarised): 28 s (bands at 29 k-points) and 41 s (bands at 11 k-points) on 16 vCPUs.", "Together these used 3.5 vCPU-hours."]}}